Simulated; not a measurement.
{"material": "Ta5Sb4", "space_group": "I4/m (87)", "method": "Plane-wave PAW DFT in our DFT code, on a perfect, fully ordered crystal, which may really be disordered, or stable only at another pressure or temperature. The main method, r²SCAN, relaxed it at 0 K within its space group, and searched its primitive cell for a lower electronic or magnetic state. Its Fermi surface is in r²SCAN, PBEsol, LAK (the meta-GGA of Lebeda, Aschebrock and Kümmel), HSE06 and r²SCAN with spin–orbit coupling, all from that structure and any moments, with no further search. Spin–orbit coupling is left out unless it's named. The interpolated bands were cut into sheets at a row of energies, for a thermal mean at 295 K, and Chambers's formula was summed over the electrons' semiclassical orbits on them, without magnetic breakdown. Except in any section on phonons, the scattering isn't calculated. Every state is assumed to have either the same mean free path λ or the same relaxation time, whose size then cancels from the weak-field Hall coefficient. In r²SCAN with spin–orbit coupling the sheets are the program's coarser ones, since the run with the usual ones failed. The Hall tensors for assumed scattering in r²SCAN with spin–orbit coupling, at 295 K, and any bands' parts of them, come instead from further runs, in which our own code summed the weak-field limit of Chambers's formula over the sheets' triangles, with no orbits. Those sheets were cut at the usual accuracy, though in r²SCAN with spin–orbit coupling without the program's optional refinement.", "definitions": "The Hall tensor R is that of E = (R B) × J, and is negative for electrons. Its mean is a third of its trace. The Hall density is 1/|eR|, from that mean, and counts the carriers only for a single round pocket. ρλ is the resistivity times an equal path, and its mean is that of the mean conductivity. The Hall mobility is the size of the mean R over the mean resistivity, so in an anisotropic metal it mixes directions. It's left out where the anisotropy is extreme, or puts it above the mobility for every choice of axes. The ballistic conductance is per area of the named plane. x lies along a, y in the plane of a and b, and z at right angles to both.", "tests": "Our tests, as shares of a Hall tensor's largest component (or of 0.5e-10 m³/C, if that is more), for assumed scattering: in the main method, finer meshes and sheets moved about 4,000 metals' tensors at 0 K by a median 0.3%, about one in 100 by over 10%, and the worst by 56%. Our own sum over the triangles stands in for the orbits where the usual sheets failed, where ρλ differs over tenfold between directions, or where the tensors at 0 and 295 K lie very far apart. In PBEsol, VASP with BoltzTraP2 repeated 131 cells of up to 8 atoms within a median 2.5% for equal paths and 5% for equal times, though a tenth were over about 20% off, and the worst 73%. The finer settings moved the mean transverse magnetoresistance at 100 T nm by a median 0.3% of itself and up to 20%, where it's over 0.001%. HSE06's k-mesh is twice as coarse as the others', and neither it nor the phonons' meshes were tested.", "lab_check": "Our Hall coefficients missed their lab check, which was fixed beforehand for equal paths. In 15 nonmagnetic compounds at room temperature, two of them silicides and none an aluminide, the main method's differed from the measured ones by a median 59%, with one sign wrong, and 5 of 14 elements' signs were wrong too. For equal times the compounds' differed by 57%, with no sign wrong. With the phonons' own scattering they differed by 39%, with no sign wrong, in the 14 that gave a value. Most of the measurements are of films or were read off figures, and three doubtful ones were left out. Other studies of three of our worst misses, which we looked for only afterwards, differ from those used by up to tenfold and lie nearer to ours, so these figures may overstate our errors up to twofold.", "doubts": ["Some of these results are doubtful; see the notes after them."], "with_the_phonons'_scattering": "Its phonons weren't calculated, so its stability is unchecked too.", "Hall_coefficient_at_295_K_for_assumed_scattering_1e-10_m3_C": {"r²SCAN": {"equal_mean_free_paths": {"field along a": 0.328, "field along c": -14.6, "mean": -4.64}, "equal_relaxation_times": {"field along a": -1.49, "field along c": -14.2, "mean": -5.72}}, "PBEsol": {"equal_mean_free_paths": {"field along a": 0.441, "field along c": -12.9, "mean": -4.0}, "equal_relaxation_times": {"field along a": -2.02, "field along c": -12.2, "mean": -5.4}}, "LAK": {"equal_mean_free_paths": {"field along a": 1.51, "field along c": -15.8, "mean": -4.25}, "equal_relaxation_times": {"field along a": -0.794, "field along c": -16.3, "mean": -5.96}}, "HSE06": {"equal_mean_free_paths": {"field along a": 0.659, "field along c": -16.1, "mean": -4.93}, "equal_relaxation_times": {"field along a": -0.927, "field along c": -15.6, "mean": -5.83}}, "r²SCAN with spin–orbit coupling": {"equal_mean_free_paths": {"field along a": 1.49, "field along c": -14.6, "mean": -3.88}, "equal_relaxation_times": {"field along a": -1.8, "field along c": -12.5, "mean": -5.37}}}, "its_mean_for_equal_paths": {"sign": "All 5 methods with a value have it negative, though they share that assumption.", "range_across_methods_1e-10_m3_C": 1.05, "as_percent_of_their_mean_size": 24.0}, "from_that_mean": {"r²SCAN": {"sign": "as of electrons", "Hall_density_1e22_per_cm3": 1.34, "Hall_density_per_atom": 0.283, "Hall_mobility_for_each_nm_of_path_cm2_V_s": 1.84}, "PBEsol": {"sign": "as of electrons", "Hall_density_1e22_per_cm3": 1.56, "Hall_density_per_atom": 0.329, "Hall_mobility_for_each_nm_of_path_cm2_V_s": 1.63}, "LAK": {"sign": "as of electrons", "Hall_density_1e22_per_cm3": 1.47, "Hall_density_per_atom": 0.31, "Hall_mobility_for_each_nm_of_path_cm2_V_s": 1.64}, "HSE06": {"sign": "as of electrons", "Hall_density_1e22_per_cm3": 1.27, "Hall_density_per_atom": 0.267, "Hall_mobility_for_each_nm_of_path_cm2_V_s": 1.91}, "r²SCAN with spin–orbit coupling": {"sign": "as of electrons", "Hall_density_1e22_per_cm3": 1.61, "Hall_density_per_atom": 0.339, "Hall_mobility_for_each_nm_of_path_cm2_V_s": 1.26}}, "by_band_in_r²SCAN_for_equal_paths": {"about": "The bands near the Fermi level, upwards in energy, but for those with next to no part. Two that a screw axis sticks together on a face of the zone count as one.", "bands": [{"percent_of_the_conductivity": 5.0, "part_of_the_mean_Hall_coefficient_1e-10_m3_C": 1.88}, {"percent_of_the_conductivity": 20.1, "part_of_the_mean_Hall_coefficient_1e-10_m3_C": 2.27}, {"percent_of_the_conductivity": 66.0, "part_of_the_mean_Hall_coefficient_1e-10_m3_C": -4.69}, {"percent_of_the_conductivity": 8.9, "part_of_the_mean_Hall_coefficient_1e-10_m3_C": -4.1}]}, "magnetoresistance": {"about": "The rise of the resistivity in a field, in % and to no finer than 0.001, for equal paths. It depends only on the field times the path. A mean is over fields and currents along x, y and z. These values have no lab check.", "transverse_mean": {"r²SCAN": {"100 T nm": 3.1, "1000 T nm": 84.0}, "PBEsol": {"100 T nm": 2.9, "1000 T nm": 82.0}, "LAK": {"100 T nm": 3.1, "1000 T nm": 82.0}, "HSE06": {"100 T nm": 3.1, "1000 T nm": 84.0}, "r²SCAN with spin–orbit coupling": {"100 T nm": 2.8, "1000 T nm": 79.0}}, "longitudinal_mean": {"r²SCAN": {"100 T nm": 2.4, "1000 T nm": 55.0}, "PBEsol": {"100 T nm": 2.3, "1000 T nm": 54.0}, "LAK": {"100 T nm": 2.2, "1000 T nm": 51.0}, "HSE06": {"100 T nm": 2.3, "1000 T nm": 53.0}, "r²SCAN with spin–orbit coupling": {"100 T nm": 2.0, "1000 T nm": 53.0}}, "in_r²SCAN_at_100_T_nm": {"field along x": {"current along x": 3.3, "current along y": 4.3, "current along z": 2.0}, "field along y": {"current along x": 4.3, "current along y": 3.3, "current along z": 2.0}, "field along z": {"current along x": 3.0, "current along y": 3.0, "current along z": 0.79}}}, "Fermi_surface": {"r²SCAN": {"rho_lambda_1e-16_ohm_m2": {"along a": 28.3, "along c": 20.6, "mean": 25.2}, "mean_speed_1e5_m_s": 4.33, "ballistic_conductance_1e15_S_m2": {"(001)": 0.339, "(100)": 0.284, "(110)": 0.263, "(101)": 0.332, "(111)": 0.327}}, "PBEsol": {"rho_lambda_1e-16_ohm_m2": {"along a": 27.5, "along c": 20.4, "mean": 24.6}, "mean_speed_1e5_m_s": 4.12, "ballistic_conductance_1e15_S_m2": {"(001)": 0.345, "(100)": 0.294, "(110)": 0.269, "(101)": 0.338, "(111)": 0.333}}, "LAK": {"rho_lambda_1e-16_ohm_m2": {"along a": 29.4, "along c": 20.9, "mean": 25.9}, "mean_speed_1e5_m_s": 4.4, "ballistic_conductance_1e15_S_m2": {"(001)": 0.332, "(100)": 0.273, "(110)": 0.256, "(101)": 0.325, "(111)": 0.319}}, "HSE06": {"rho_lambda_1e-16_ohm_m2": {"along a": 29.4, "along c": 20.6, "mean": 25.8}, "mean_speed_1e5_m_s": 4.93, "ballistic_conductance_1e15_S_m2": {"(001)": 0.335, "(100)": 0.274, "(110)": 0.255, "(101)": 0.328, "(111)": 0.322}}, "r²SCAN with spin–orbit coupling": {"rho_lambda_1e-16_ohm_m2": {"along a": 35.8, "along c": 24.0, "mean": 30.8}, "mean_speed_1e5_m_s": 3.6, "ballistic_conductance_1e15_S_m2": {"(001)": 0.287, "(100)": 0.228, "(110)": 0.214, "(101)": 0.281, "(111)": 0.275}}}, "at_0_K": {"Hall_coefficient_1e-10_m3_C": {"r²SCAN": {"equal_mean_free_paths": {"field along a": 0.602, "field along c": -15.5, "mean": -4.78}, "equal_relaxation_times": {"field along a": -1.5, "field along c": -14.2, "mean": -5.75}}}, "largest_change_of_a_component_with_finer_meshes_and_sheets_in_r²SCAN": {"equal_mean_free_paths": {"1e-10_m3_C": 0.036, "percent_of_the_largest_component": 0.2}, "equal_relaxation_times": {"1e-10_m3_C": 0.039, "percent_of_the_largest_component": 0.3}}}, "copper_calculated_likewise": {"Hall_coefficient_at_295_K_1e-10_m3_C": {"with_the_phonons'_scattering": {"r²SCAN": -0.399, "PBEsol": -0.389, "RPBE": -0.477}, "equal_mean_free_paths": {"r²SCAN": -0.357, "PBEsol": -0.358, "LAK": -0.35, "HSE06": -0.375}, "equal_relaxation_times": {"r²SCAN": -0.452, "PBEsol": -0.453, "LAK": -0.444, "HSE06": -0.472}}, "transverse_magnetoresistance_at_100_T_nm_percent": {"r²SCAN": 0.027, "PBEsol": 0.027, "LAK": 0.027, "HSE06": 0.028}}, "structure_in_r²SCAN": {"conventional_cell": {"lengths_A": [10.3058, 10.3058, 3.573], "angles_deg": [90.0, 90.0, 90.0]}, "primitive_vectors_A": [[-5.1529, 5.1529, 1.7865], [5.1529, -5.1529, 1.7865], [5.1529, 5.1529, -1.7865]], "fractional_sites": [["Ta", 0.0, 0.0, 0.0], ["Ta", 0.3732, 0.3126, 0.6858], ["Ta", 0.6268, 0.6874, 0.3142], ["Ta", 0.3126, 0.6268, 0.9395], ["Ta", 0.6874, 0.3732, 0.0605], ["Sb", 0.294, 0.0536, 0.3476], ["Sb", 0.706, 0.9464, 0.6524], ["Sb", 0.0536, 0.706, 0.7595], ["Sb", 0.9464, 0.294, 0.2405]]}, "notes_on_the_results": {"doubts": ["For a field along at least one axis, the Hall coefficient's sign depends on the scattering."]}, "run_times": ["relaxation of the crystal in our DFT code, with no result as it ran out of memory: 648 s on 32 vCPUs (AMD EPYC).", "r²SCAN relaxation of the crystal, with a search for lower electronic states, in our DFT code (9 atoms): 1,160 s on 60 vCPUs (Intel Xeon).", "r²SCAN Fermi sheets at 295 K, with their orbits in a magnetic field, in our DFT code (9 atoms): 301 s on 16 vCPUs (AMD EPYC).", "r²SCAN Fermi sheets at 0 K, with their orbits in a magnetic field, in our DFT code, 2 runs (9 atoms): 57 to 164 s each on 16 vCPUs (AMD EPYC).", "PBEsol Fermi sheets at 295 K, with their orbits in a magnetic field, in our DFT code (9 atoms): 202 s on 16 vCPUs (AMD EPYC).", "LAK Fermi sheets at 295 K, with their orbits in a magnetic field, in our DFT code (9 atoms): 180 s on 16 vCPUs (AMD EPYC).", "HSE06 Fermi sheets at 295 K, with their orbits in a magnetic field, in our DFT code (9 atoms): 1,348 s on 16 vCPUs (Intel Xeon).", "r²SCAN with spin–orbit coupling Fermi sheets at 295 K, with their orbits in a magnetic field, in our DFT code, in which at least one calculation stopped for want of memory: 930 s on 16 vCPUs (Intel Xeon).", "r²SCAN with spin–orbit coupling Fermi sheets at 295 K, with their orbits in a magnetic field, in our DFT code (9 atoms): 277 s on 16 vCPUs (Intel Xeon).", "r²SCAN with spin–orbit coupling Fermi sheets at 295 K, for the sum over their triangles, in our DFT code (9 atoms): 297 s on 16 vCPUs (AMD EPYC)."]}